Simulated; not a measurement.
{"formula": "MgTe2", "space_group": "Pa-3", "property": "point defect", "of": {"defect": "interstitial H"}, "method": {"name": "r²SCAN+rVV10 supercell at one k-point, searched from several starting structures in PBEsol, corrected for its size, and set against HSE06's band edges", "program": "VASP 6.6.1, with our DFT code for the band edges and the permittivity, and pydefect 0.10.1 for the correction", "known_error": "This sort of defect wasn't checked systematically, but donors' levels deeper than 0.1 eV were 0.4 eV from measured ones on average, and anion vacancies' 0.6 eV; formation energies were 0.5 eV off for Schottky and Frenkel pairs, nearly all in halides, and a like calculation of neutral oxygen vacancies was 0.8 eV off."}, "notes": ["Charges from +1 to −1 were calculated, in a supercell of 48 atoms whose images lie 12.2 Å apart. There, at one mean-value k-point, away from Γ, VASP relaxed eleven defect structures with PBEsol, and then, with r²SCAN+rVV10, the best at each charge that the defect held. A relaxation stops, often at its first step in the second functional, once it is predicted to gain under 4 meV more in the first or 8 meV in the second, and that gain is counted. One that runs out of steps may have up to 50 meV left. The size correction (after Kumagai and Oba) uses a static permittivity of 12.5.", "H₂ is taken as no richer than at 1000 K and 1 bar, and all else is at 0 K.", "Only the nearest neighbours are listed, so longer bonds may be left out.", "The remaining notes are on the crystal's structure and ground state.", "The gap in r²SCAN+rVV10 is typically 20 to 30% too narrow, by our tests."], "structure": {"cell": {"a": 7.044}, "sites": [["Mg", "4a", 0, 0, 0], ["Te", "8c", 0.3868, 0.3868, 0.3868]], "relaxed_in": "r²SCAN+rVV10", "starting_structure": "a measured one from the Crystallography Open Database"}, "values": {"host_band_gap_eV": 1.82, "stable_charges": [1, -1], "transition_levels": [{"charges": "+1/-1", "above_valence_band_eV": 0.82, "below_conduction_band_eV": 1.0}], "formation_energy_with_fermi_level_at_valence_band_top_eV": {"+1": 1.16, "0": 2.14, "-1": 2.79}, "formation_energy_with_fermi_level_in_mid_gap_eV": 1.88, "growth_for_these_energies": {"favours_the_defect": "most", "chemical_potentials_from_elements_at_0_K_eV": {"H": -0.71}, "in_equilibrium_with": ["H₂ gas at 1000 K and 1 bar"]}, "capture_of_a_carrier": {"charge_before": 0, "captures": "hole", "zero_phonon_line_eV": 0.99, "relaxation_energy_eV": 0.95, "mean_phonon_energy_meV": null, "huang_rhys_factor": null, "classical_barrier_to_nonradiative_capture_eV": null, "emission_peak_if_radiative_eV": null, "emission_width_at_300_K_eV": null}}, "ground_state": {"method": "r²SCAN+rVV10", "program": "our DFT code", "energy_above_hull_meV_per_atom": 0, "magnetic_order": "none"}, "notes_on_the_results": {"notes": ["Aligned by the mean electrostatic potential, HSE06's valence-band top lies 0.27 eV below r²SCAN+rVV10's, and its conduction-band bottom 0.22 eV above r²SCAN+rVV10's, whose gap is 1.34 eV with the supercell's settings. These values leave out spin–orbit coupling, which narrows the ground state's gap by 0.07 eV. Unless it is said below, a deep level stays put while those edges move, so its depth changes by that edge's shift.", "The level (+1/−1) takes more than one electron at once (negative U), and there the charge 0 lies 0.17 eV higher.", "At a charge of +1, it has 1 Te at 1.73 Å. At a charge of −1, it has 1 Te at 1.73 Å.", "At a charge of 0 the defect can capture a hole from the valence-band top, which frees 0.99 eV. The atoms then rearrange, by 8.0 amu^½ Å in mass-weighted distance, and give 0.95 eV to phonons, so the emission peaks at 0.04 eV. An atom moves by 1.5 Å or more, so that distance is too long if a like site lies nearer. By the forces that set off that motion, the phonons' mean energy is 3 meV, and so the Huang–Rhys factor is 330. That makes the band 0.12 eV wide at half its height in the cold, and 0.52 eV at 300 K. The two states' parabolas cross 0.00 eV up, which is the classical barrier to capture without light. Any error in HSE06's gap passes into these energies. This capture is at the level (+1/0), 0.99 eV above the valence-band top and 0.83 eV below the conduction-band bottom. That isn't among the levels above, since the state at a charge of 0 misses being stable by 0.17 eV where it comes nearest. In that state, with one unpaired electron and 52% of the atoms' spin on one Te, it has 1 Te at 1.75 Å. One pair of parabolas doesn't describe so long a move, so the phonons' energy, the Huang–Rhys factor and the barrier can't be trusted. By these energies so much of what the capture frees goes to phonons that it would hardly give light, so its peak and width are only for information. In our tests in GaN, this method's emission peaks were 0.15 to 0.9 eV too low.", "H is bonded at −1 as it is at +1, so it isn't a hydride there, and the two electrons are on the host."]}, "run_times": {"this_property": ["Our DFT code, r²SCAN single point, 2 runs (12 atoms): 5 s (32 k-points) and 13 s (108 k-points) on 4 vCPUs.", "Our DFT code, r²SCAN single point with band energies, 3 runs (12 atoms): from 7 s (32 k-points, bands at 9 k-points) to 11 s (32 k-points, bands at 33 k-points) on 4 vCPUs, summing to 26 s.", "Our DFT code, HSE06 single point with band energies (12 atoms, 54 k-points, bands at 1 k-point): 61 s on 16 vCPUs (AMD EPYC).", "Our DFT code, r²SCAN DFPT Γ-point phonons, permittivity and Born charges with their ground state (12 atoms, 5×5×5 k-mesh, further k-points of its own for the field's response): 54 s on 16 vCPUs (AMD EPYC).", "pydefect, finite-size charge corrections, 13 runs: 2 to 3 s each on 4 vCPUs (AMD EPYC), summing to 32 s.", "Its runs, timed or not, include those on the perfect crystal, and any on an element, but not those behind its hull of competing phases."]}}